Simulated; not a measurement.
{"formula": "Ca2Zn5In", "space_group": "Cmcm", "property": "relaxed structure and formation energy", "method": {"name": "r²SCAN", "program": "dft", "known_error": "On alloys and other crystals with few anions or none in our tests, it missed measured formation enthalpies by 0.05 eV per atom and volumes by 1.5% on average. Its competing phases and elements may have used any of our builds. Put on one zero, their energies agreed within 0.13 meV per atom in nine of ten, but about one magnetic run in fifty ended in another state."}, "notes": ["A learned potential took the relaxation's first steps, and DFT finished it. No distortion of lower symmetry was looked for, except any that an order of spins or orbitals brings, so the crystal may be unstable against one.", "The hull is built from a list of measured and predicted phases of these elements, in the same method. Most of those were relaxed by a learned potential and then loosely by DFT, which in a few left the potential's cell as it was.", "The states at the Fermi level are averaged over about 0.1 eV.", "A label such as Ca1 counts that element's sites, in the structure's order.", "The formation energy is relative to fcc Ca, hcp Zn and tetragonal In.", "Our list of phases has no other structure of this formula, so none was compared."], "structure": {"cell": {"a": 4.374, "b": 16.243, "c": 9.243}, "sites": [["Ca", "4a", 0, 0, 0], ["Ca", "4c", 0, 0.2029, 0.25], ["Zn", "4c", 0, 0.3915, 0.25], ["Zn", "8f", 0, 0.1846, 0.6122], ["Zn", "8f", 0, 0.3427, 0.5132], ["In", "4c", 0, 0.5573, 0.25]], "relaxed_in": "r²SCAN", "before_relaxation": {"source": "a calculated one from the Alexandria database", "space_group": "Cmcm", "cell": {"a": 4.441, "b": 16.47, "c": 9.282}, "sites": [["Ca", "4a", 0, 0, 0], ["Ca", "4c", 0, 0.2015, 0.25], ["Zn", "4c", 0, 0.3912, 0.25], ["Zn", "8f", 0, 0.1865, 0.6102], ["Zn", "8f", 0, 0.3443, 0.515], ["In", "4c", 0, 0.5548, 0.25]]}}, "values": {"formation_energy_eV_per_atom": -0.31, "energy_above_hull_meV_per_atom": 37, "cohesive_energy_eV_per_atom": 2.05, "band_gap_eV": 0.0, "states_at_fermi_level_per_eV_per_atom": 0.5, "unenhanced_sommerfeld_coefficient_mJ_per_K2_per_mol_of_atoms": 1.17, "density_g_per_cm3": 5.28, "volume_Å3_per_atom": 20.52, "magnetic_order": "none", "dimensions_of_bonding": 3, "is_polar": false, "nearest_neighbours_Å": {"Zn–Zn": 2.51, "Zn–In": 2.69, "Ca–Zn": 3.06}, "neighbours": {"Ca1": "10 Zn (2 at 3.17, 4 at 3.37 and 4 at 3.64 Å) and 4 In at 3.31 Å", "Ca2": "13 Zn at 3.06 to 3.36 Å and 2 In at 3.22 Å", "Zn1": "6 Zn (2 at 2.56 and 4 at 2.82 Å), 1 In at 2.69 Å and 5 Ca (1 at 3.06 and 4 at 3.64 Å)", "Zn2": "6 Zn at 2.51 to 2.82 Å and 4 Ca (2 at 3.12, 1 at 3.17 and 1 at 3.36 Å)", "Zn3": "4 Zn (2 at 2.51, 1 at 2.56 and 1 at 2.73 Å), 1 In at 2.73 Å and 5 Ca (2 at 3.18, 1 at 3.33 and 2 at 3.37 Å)", "In": "3 Zn (1 at 2.69 and 2 at 2.73 Å) and 6 Ca (2 at 3.22 and 4 at 3.31 Å)"}, "lowest_mixture_of_other_formulas": [{"formula": "CaZn5", "space_group": "P6/mmm", "share_of_atoms": 0.5, "formation_energy_eV_per_atom": -0.263, "structure_is_from": "the Materials Project"}, {"formula": "CaZnIn", "space_group": "Pnma", "share_of_atoms": 0.375, "formation_energy_eV_per_atom": -0.47, "structure_is_from": "OQMD"}, {"formula": "CaZn2", "space_group": "Imma", "share_of_atoms": 0.125, "formation_energy_eV_per_atom": -0.318, "structure_is_from": "the Materials Project"}], "energy_above_that_mixture_meV_per_atom": 37}, "notes_on_the_results": {"notes": ["No lower state came from starting with parallel spins."]}, "run_times": {"relaxation_and_ground_state": ["The learned potential PET-MAD, first guess at the structure, which DFT may not use (16 atoms): 10 s on 4 vCPUs (Intel Xeon).", "r²SCAN single point, 2 runs (16 atoms): 17 s (120 k-points, light settings) and 39 s (48 k-points, spin-polarised) on 4 vCPUs (AMD EPYC).", "r²SCAN single point, 3 runs (16 atoms): from 12 s (270 k-points) to 14 s (120 k-points, spin-polarised, light settings) on 16 vCPUs (AMD EPYC), summing to 40 s.", "r²SCAN relaxation, 2 runs (16 atoms): 16 s (108 k-points, 6 steps) and 31 s (270 k-points, 5 steps) on 16 vCPUs (AMD EPYC).", "r²SCAN single point with band energies (16 atoms, 144 k-points, bands at 133 k-points): 28 s on 16 vCPUs (AMD EPYC).", "Together these used 35 vCPU-minutes."]}}